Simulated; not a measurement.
{"film": "amorphous In–Ga oxide (In:Ga = 1:1)", "defect": "an oxygen vacancy", "method": "Plane-wave PAW DFT in VASP 6.6.1, with the potentials In_d, Ga_d_GW, Zn, O and H, at 450 eV, in a periodic amorphous cell of about 72 metal atoms, made self-consistent at the one k-point (¼, ¼, ¼). Each run begins with a rough one in PBEsol, which in a charged cell gives a BRMIX warning, as it starts from neutral atoms. Every run is a single point at a structure that r²SCAN relaxed in our DFT code, in a cell that a learned potential had quenched. A defect's structure is a minimum from a search about one site. It needn't be the lowest there, nor its charge the stable one. The cell has one defect for about 100 O, and a uniform background cancels any charge. Its O are matched to the perfect film's by the least movement, which also names any vacant site, and a distance from the defect is from the nearest of that site and its H. r²SCAN and LAK are meta-GGAs, and HSE06 is a screened hybrid. A hyperfine coupling, as ESR or ENDOR sees it, is between the cell's one unpaired electron and a nucleus, with the atoms at rest, scalar relativity and no spin–orbit coupling. It has an isotropic (Fermi contact) part and a dipolar one, and its principal values include both. The core's polarisation is included for O, and left out for the metals. The nuclear g-factors are 5.586 for ¹H, −0.758 for ¹⁷O, 1.231 for ¹¹⁵In, 1.344 for ⁶⁹Ga and 0.350 for ⁶⁷Zn, from PySCF's table. An atom's spin is that within its own sphere, so the atoms' spins add up to less than one, and H's small sphere holds only about 37% of a neutral H atom's. The spread is the share of the atoms over which the spin lies, by the participation ratio of their spins' sizes. The pattern's standard deviation is that in field of all the ESR lines together, resolved splittings included, from the couplings of all the cell's In, Ga and H, taken as those isotopes, over all directions, at a g of 2 and in a much greater field. It isn't one line's width, and where one nucleus gives most of it, ESR may see separate lines. In, Ga and Zn count as bonded to O within 2.65, 2.35 and 2.5 Å, and to H within 2.45, 2.2 and 2.25, and H to O within 1.3.", "film's_making": "The film is modelled by 8 cubic, periodic and stoichiometric cells of 180 atoms, with no surface and no hydrogen of their own. A learned potential cooled each from a melt, at 10 K/ps from 1,900 to 700 K, at no pressure. r²SCAN relaxed the cells to zero pressure, though a cube keeps a shear stress of about 1 GPa, and aged them: it put a vacancy (neutral, and +2) or a proton at each O, or a hydride beside each metal atom, relaxed, undid that and relaxed again, and kept any form that was over 0.04 eV lower with no O–O or metal–metal bond. A wider search can still find lower ones. A sputtered or ALD film isn't made so, and its structure may differ.", "known_errors": "Such a form is almost never the stable one, and many sites have none. Of about 2,100, 99% lay over the mean of the two neighbouring charges in HSE06, and a neutral H atom by 1.7 to 3.2 eV. In eight small radicals in r²SCAN, each element's largest principal values were on average within 3% of those of PySCF with all electrons. In another, whose spin lies in a p orbital of O, r²SCAN's isotropic part there was 50% too large, and HSE06's 4%. At a Zn with spin in its d shell, the core's term that is left out can exceed the isotropic coupling. In six defects' cells in r²SCAN, four k-points moved the largest isotropic coupling by at most 3%, though in three the gap closed, so a larger cell, which wasn't tried, might not hold the electron so. LAK's and HSE06's values are at r²SCAN's structure, and would differ at their own. No second code has repeated a film.", "lab_check": "Against the largest principal values at ten nuclei, of interstitial Zn in ZnSe, H in CaF₂, muonium in MgO and the radicals ZnH, GaO and InO, HSE06's median miss was 5%, with eight within 30%, which passes our bars of 15% and three quarters. r²SCAN's was 5%, and LAK's 6%. But the only Ga and In among them, in GaO and InO, were 46 and 68% too small in HSE06, 30 and 44% in r²SCAN, and 10 and 12% in LAK. We found no measured coupling of a vacancy, or in a film.", "series": "Hyperfine couplings: oxygen vacancies in amorphous In–Ga oxide (In:Ga = 1:1)", "cell": {"name": "cell 7, site 74", "atoms_with_no_defect": "In36 Ga36 O108", "side_Å": 13.26, "film's_density_g/cm³": 6.02}, "charge": "+1", "metals_about_the_vacant_site_in_the_perfect_film": "In3Ga", "atoms_within_4_Å_of_the_defect_or_described_below,_by_their_numbers_in_this_cell,_xyz_in_Å": "the vacant site: 0.00 0.00 0.00; Ga 64: -0.27 1.77 -0.34; In 21: 0.98 0.03 2.08; O 122: 1.18 1.64 -1.57; In 25: 1.25 -0.33 -2.26; O 74: 0.13 -1.80 1.92; In 6: -1.52 -2.02 0.81; O 174: 0.19 -2.07 -1.69; O 116: -1.89 1.80 -1.27; O 110: -0.81 1.05 2.63; O 176: 2.29 1.46 1.14; O 144: -2.65 -1.81 -0.83; O 163: 0.26 3.30 0.62; O 96: 2.69 -1.30 1.56; O 136: 3.17 -0.45 -1.42; Ga 39: 3.44 1.05 -0.28; O 120: -0.44 -0.37 -3.69; O 171: -3.25 -0.96 1.59; Ga 36: 0.67 -3.73 -1.00; Ga 69: 1.40 3.19 -2.71", "electrons": "one more than O²⁻, OH⁻, H⁻ and H₂ need", "spin's_spread": {"r²SCAN": 0.034, "LAK": 0.033, "HSE06": 0.03}, "atom_with_the_most_spin_in_its_sphere": {"r²SCAN": "Ga 64", "LAK": "Ga 64", "HSE06": "Ga 64"}, "nuclei,_which_are_any_H_and_the_atoms_with_the_most_spin_or_contact_density": [{"nucleus": "⁶⁹Ga of atom 64", "neighbours": "O at 1.87, 1.88 and 1.91 Å; nearest metal Ga at 3.19 Å", "from_the_defect_Å": 1.82, "in_the_perfect_film": "O at 1.85, 1.86, 1.88 and 1.90 Å; nearest metal In at 3.00 Å", "moved_from_there_Å": 0.12, "spin_in_s,_p_and_d": {"r²SCAN": "0.121 0.098 0.007", "LAK": "0.124 0.098 0.006", "HSE06": "0.124 0.099 0.009"}, "isotropic_coupling_MHz": {"r²SCAN": 2379, "LAK": 2450, "HSE06": 2398}, "principal_values_MHz": {"r²SCAN": [2314, 2317, 2507], "LAK": [2380, 2382, 2587], "HSE06": [2332, 2334, 2529]}}, {"nucleus": "¹⁷O of atom 116", "neighbours_(and_how_many_O_each_metal_has)": "Ga at 1.87 Å (3 O), Ga at 1.88 Å (4 O), In at 2.21 Å (6 O)", "from_the_defect_Å": 2.9, "in_the_perfect_film": "Ga at 1.86 Å (4 O), Ga at 1.87 Å (4 O), In at 2.19 Å (6 O)", "moved_from_there_Å": 0.09, "spin_in_s,_p_and_d": {"r²SCAN": "0.007 0.055 0.000", "LAK": "0.007 0.062 0.000", "HSE06": "0.007 0.052 0.000"}, "isotropic_coupling_MHz": {"r²SCAN": -62.2, "LAK": -63.2, "HSE06": -61.1}, "principal_values_MHz": {"r²SCAN": [-50.7, -51.0, -84.9], "LAK": [-51.4, -51.8, -86.4], "HSE06": [-50.0, -50.2, -83.0]}}, {"nucleus": "¹⁷O of atom 110", "neighbours_(and_how_many_O_each_metal_has)": "Ga at 1.89 Å (5 O), In at 2.13 Å (5 O), In at 2.21 Å (6 O)", "from_the_defect_Å": 2.94, "in_the_perfect_film": "Ga at 1.86 Å (5 O), In at 2.16 Å (6 O), In at 2.18 Å (6 O)", "moved_from_there_Å": 0.04, "spin_in_s,_p_and_d": {"r²SCAN": "0.006 0.052 0.000", "LAK": "0.006 0.054 0.000", "HSE06": "0.006 0.047 0.000"}, "isotropic_coupling_MHz": {"r²SCAN": -53.9, "LAK": -56.7, "HSE06": -53.8}, "principal_values_MHz": {"r²SCAN": [-43.2, -44.2, -74.5], "LAK": [-46.3, -47.0, -76.7], "HSE06": [-43.6, -44.6, -73.3]}}, {"nucleus": "¹¹⁵In of atom 21", "neighbours": "O at 2.02, 2.11, 2.13, 2.16 and 2.22 Å; nearest metal In at 3.12 Å", "from_the_defect_Å": 2.3, "in_the_perfect_film": "O at 2.03, 2.16, 2.16, 2.18, 2.22 and 2.23 Å; nearest metal In at 3.12 Å", "moved_from_there_Å": 0.08, "spin_in_s,_p_and_d": {"r²SCAN": "0.007 0.007 0.007", "LAK": "0.005 0.006 0.007", "HSE06": "0.009 0.008 0.007"}, "isotropic_coupling_MHz": {"r²SCAN": 211, "LAK": 149, "HSE06": 235}, "principal_values_MHz": {"r²SCAN": [195, 197, 239], "LAK": [133, 136, 180], "HSE06": [218, 220, 267]}}, {"nucleus": "⁶⁹Ga of atom 69", "neighbours": "O at 1.84, 1.86, 1.91 and 1.93 Å; nearest metal Ga at 3.23 Å", "from_the_defect_Å": 4.41, "in_the_perfect_film": "O at 1.84, 1.87, 1.87 and 1.94 Å; nearest metal Ga at 3.19 Å", "moved_from_there_Å": 0.07, "spin_in_s,_p_and_d": {"r²SCAN": "0.005 0.005 0.002", "LAK": "0.005 0.005 0.002", "HSE06": "0.005 0.005 0.001"}, "isotropic_coupling_MHz": {"r²SCAN": 101, "LAK": 90, "HSE06": 91}, "principal_values_MHz": {"r²SCAN": [97, 97, 108], "LAK": [86, 86, 98], "HSE06": [87, 88, 99]}}, {"nucleus": "¹¹⁵In of atom 25", "neighbours": "O at 2.08, 2.09, 2.10, 2.12 and 2.22 Å; nearest metal Ga at 2.88 Å", "from_the_defect_Å": 2.6, "in_the_perfect_film": "O at 2.10, 2.12, 2.12, 2.14, 2.30 and 2.34 Å; nearest metal Ga at 2.95 Å", "moved_from_there_Å": 0.29, "spin_in_s,_p_and_d": {"r²SCAN": "0.002 0.000 0.001", "LAK": "0.001 -0.001 0.001", "HSE06": "0.002 0.001 0.001"}, "isotropic_coupling_MHz": {"r²SCAN": 66.9, "LAK": 40.1, "HSE06": 67.3}, "principal_values_MHz": {"r²SCAN": [63.8, 65.1, 72.0], "LAK": [36.9, 38.8, 44.6], "HSE06": [63.9, 64.9, 73.1]}}], "ESR_pattern's_standard_deviation_mT": {"whole": {"r²SCAN": 98.2, "LAK": 99.4, "HSE06": 99.4}, "without_the_nucleus_that_adds_most": {"r²SCAN": 24.3, "LAK": 17.3, "HSE06": 26.3}}, "run_times": ["r²SCAN single point with spin, and hyperfine couplings, in VASP (179 atoms): 2,571 s on 16 vCPUs (AMD EPYC).", "LAK single point with spin, and hyperfine couplings, in VASP (179 atoms): 1,994 s on 16 vCPUs (Intel Xeon).", "HSE06 single point with spin, and hyperfine couplings, in VASP (179 atoms): 3,455 s on 32 vCPUs (Intel Xeon)."]}